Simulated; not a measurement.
{"formula": "C14H13AuClN3", "space_group": "P-1", "property": "relaxed structure and formation energy", "method": {"name": "r²SCAN+rVV10", "program": "dft", "known_error": "On molecular and organic crystals with hydrogen in our tests, none with a Hubbard U, it put 14 formation energies 0.1 eV per atom below their measured enthalpies, and made volumes 5% too small, on average. Its competing phases and elements may have used any of our builds. Put on one zero, their energies agreed within 0.13 meV per atom in nine of ten, but about one magnetic run in fifty ended in another state."}, "notes": ["The values with spin–orbit coupling rest on a further run, with no atom moved. All the others leave it out.", "The hull is built from a list of measured and predicted phases of these elements, in the same method. Most of those were relaxed by a learned potential and then loosely by DFT, which in a few left the potential's cell as it was.", "In our tests the cohesive energies of 22 transition metals missed by 0.4 eV per atom on average, and a compound carries its elements' errors in proportion.", "The formation energy leaves out zero-point energy, which matters with so much hydrogen.", "The cohesive energy is relative to free atoms, and not to free molecules.", "An organic compound can lie far above the hull and still keep, since its bonds change only over high barriers.", "The groups are judged by their atoms' distances, and leave out bonds to metals.", "A label such as N1 counts that element's sites, in the structure's order.", "The formation energy is relative to N₂ molecules, H₂ molecules, fcc Au, graphite and Cl₂ molecules.", "Our list of phases has no other structure of this formula, so none was compared.", "In a crystal of molecules, the gap in r²SCAN+rVV10 was typically 35 to 45% narrower than by G₀W₀ in our tests.", "With spin–orbit coupling a gap in r²SCAN+rVV10 is usually too narrow, so it needn't be nearer the real one than the gap without."], "structure": {"cell": {"a": 7.304, "b": 9.101, "c": 10.641, "alpha": 80.49, "beta": 83.39, "gamma": 72.71}, "sites": [["N", "2i", 0.1356, 0.158, 0.1893], ["N", "2i", 0.2062, 0.8143, 0.4344], ["N", "2i", 0.2336, 0.2898, 0.0189], ["H", "2i", 0.0347, 0.9162, 0.659], ["H", "2i", 0.0097, 0.3014, 0.4187], ["H", "2i", 0.0108, 0.5781, 0.4139], ["H", "2i", 0.0357, 0.9652, 0.2201], ["H", "2i", 0.1249, 0.7221, 0.2225], ["H", "2i", 0.2363, 0.6034, 0.0227], ["H", "2i", 0.229, 0.4437, 0.8501], ["H", "2i", 0.307, 0.6232, 0.568], ["H", "2i", 0.2801, 0.1379, 0.5996], ["H", "2i", 0.329, 0.2429, 0.8349], ["H", "2i", 0.3611, 0.3575, 0.4485], ["H", "2i", 0.462, 0.3422, 0.9026], ["H", "2i", 0.4632, 0.0468, 0.2726], ["Au", "2i", 0.2608, 0.9732, 0.969], ["C", "2i", 0.0553, 0.3681, 0.333], ["C", "2i", 0.0581, 0.5209, 0.3296], ["C", "2i", 0.0869, 0.0332, 0.2764], ["C", "2i", 0.1182, 0.3033, 0.2209], ["C", "2i", 0.1231, 0.6042, 0.2197], ["C", "2i", 0.1814, 0.3875, 0.1113], ["C", "2i", 0.1861, 0.5391, 0.1079], ["C", "2i", 0.2059, 0.1499, 0.0659], ["C", "2i", 0.2508, 0.9294, 0.3525], ["C", "2i", 0.3187, 0.3325, 0.8935], ["C", "2i", 0.3461, 0.7153, 0.5019], ["C", "2i", 0.433, 0.9508, 0.3378], ["C", "2i", 0.4233, 0.153, 0.5905], ["C", "2i", 0.4668, 0.2742, 0.5074], ["Cl", "2i", 0.3383, 0.775, 0.845]], "relaxed_in": "r²SCAN+rVV10", "before_relaxation": {"source": "a measured one from the Crystallography Open Database", "space_group": "P-1", "cell": {"a": 7.507, "b": 9.168, "c": 10.705, "alpha": 79.84, "beta": 84.06, "gamma": 72.96}, "sites": [["N", "2i", 0.1362, 0.1578, 0.1875], ["N", "2i", 0.2055, 0.8176, 0.4368], ["N", "2i", 0.2346, 0.2917, 0.0202], ["H", "2i", 0.0149, 0.9272, 0.6707], ["H", "2i", 0.0169, 0.3095, 0.4036], ["H", "2i", 0.0258, 0.562, 0.4009], ["H", "2i", 0.0528, 0.9674, 0.2235], ["H", "2i", 0.129, 0.701, 0.2217], ["H", "2i", 0.2305, 0.5947, 0.0385], ["H", "2i", 0.235, 0.4292, 0.8533], ["H", "2i", 0.3105, 0.6418, 0.5647], ["H", "2i", 0.3121, 0.1416, 0.5963], ["H", "2i", 0.3336, 0.2548, 0.8446], ["H", "2i", 0.3854, 0.3413, 0.453], ["H", "2i", 0.4353, 0.3516, 0.9032], ["H", "2i", 0.4556, 0.0272, 0.2773], ["Au", "2i", 0.2609, 0.9773, 0.9701], ["C", "2i", 0.0596, 0.3653, 0.3315], ["C", "2i", 0.0652, 0.5156, 0.3284], ["C", "2i", 0.0906, 0.0312, 0.273], ["C", "2i", 0.1216, 0.3029, 0.2203], ["C", "2i", 0.1282, 0.6002, 0.2196], ["C", "2i", 0.1841, 0.3866, 0.1122], ["C", "2i", 0.1885, 0.5385, 0.1105], ["C", "2i", 0.2058, 0.1552, 0.066], ["C", "2i", 0.2501, 0.9304, 0.3529], ["C", "2i", 0.3167, 0.3356, 0.8946], ["C", "2i", 0.34, 0.7204, 0.5064], ["C", "2i", 0.4292, 0.9483, 0.337], ["C", "2i", 0.4321, 0.1528, 0.5886], ["C", "2i", 0.4757, 0.2702, 0.5031], ["Cl", "2i", 0.3339, 0.7827, 0.8494]]}}, "values": {"formation_energy_eV_per_atom": -0.045, "energy_above_hull_meV_per_atom": 209, "cohesive_energy_eV_per_atom": 4.98, "band_gap_eV": 3.36, "gap_is_direct": false, "least_direct_gap_eV": 3.4, "density_g_per_cm3": 2.28, "volume_Å3_per_atom": 10.38, "magnetic_order": "none", "formation_energy_with_spin_orbit_eV_per_atom": -0.044, "band_gap_with_spin_orbit_eV": 3.16, "least_direct_gap_with_spin_orbit_eV": 3.16, "covalent_groups_of_non_metals_per_formula_unit": {"C14H13N3": 1}, "dimensions_of_bonding": 0, "is_polar": false, "nearest_neighbours_Å": {"H–C": 1.08, "N–C": 1.33, "Au–C": 1.97, "Au–Cl": 2.31}, "neighbours": {"N1 and N3": "3 C at 1.35 to 1.45 Å", "N2": "2 C at 1.33 and 1.34 Å (118° apart)", "H1, H2, H3, H4, H5, H6, H7, H8, H9, H10, H11, H12 and H13": "1 C at 1.08 to 1.09 Å", "Au": "1 C at 1.97 Å and 1 Cl at 2.31 Å (C–Au–Cl 176°)", "C1, C2, C5, C7, C12, C13 and C14": "1 H at 1.08 to 1.09 Å and 2 C at 1.39 to 1.40 Å (C–C–C 116 to 122°)", "C3": "2 H at 1.09 Å (106° apart), 1 N at 1.45 Å and 1 C at 1.51 Å (N–C–C 114°)", "C4, C6 and C9": "1 N at 1.34 to 1.38 Å and 2 C at 1.39 to 1.51 Å", "C8": "2 N at 1.35 and 1.36 Å (107° apart) and 1 Au at 1.97 Å", "C10": "3 H at 1.09 Å and 1 N at 1.45 Å", "C11": "1 H at 1.09 Å, 1 N at 1.33 Å and 1 C at 1.39 Å (N–C–C 124°)", "Cl": "1 Au at 2.31 Å"}, "shortest_distances_of_other_pairs_Å": {"Au–Au": 3.69}, "lowest_mixture_of_other_formulas": [{"formula": "C", "share_of_atoms": 0.414}, {"formula": "NH3", "space_group": "P2_13", "share_of_atoms": 0.25, "formation_energy_eV_per_atom": -0.365, "structure_is_from": "the Materials Project"}, {"formula": "NH4Cl", "space_group": "P-43m", "share_of_atoms": 0.188, "formation_energy_eV_per_atom": -0.706, "structure_is_from": "the Materials Project"}, {"formula": "CH4", "space_group": "I-43m", "share_of_atoms": 0.117, "formation_energy_eV_per_atom": -0.258, "structure_is_from": "the Materials Project"}, {"formula": "Au", "share_of_atoms": 0.031}], "energy_above_that_mixture_meV_per_atom": 209}, "measured": ["Measured at 150 K: a = 7.507 Å, b = 9.168 Å, c = 10.705 Å, α = 79.84°, β = 84.06° and γ = 72.96° (Adhikary et al., New Journal of Chemistry, 2012; COD 7052859). The relaxed volume is 4.0% smaller. In the measured cell, the relaxed fractional coordinates put every atom but H within 0.09 Å of its measured place, and every H within 0.25 Å. A measured place of H is often rough, above all where it was found with X-rays, which hardly see H and put it too near the atom that it is bonded to."], "notes_on_the_results": {"notes": ["DFT reaches this structure both by itself and after a learned potential has taken the relaxation's first steps. No distortion of lower symmetry was looked for, except any that an order of spins or orbitals brings, so the crystal may be unstable against one.", "The strongest bonds, judged by their lengths, form separate AuC₁₄N₃H₁₃Cl groups, and the shortest contact between those is H–H at 2.11 Å. Between atoms other than H it is N–C at 3.33 Å.", "No moments survive from a start with parallel spins.", "The band gap is indirect, from a point near k = (0.33, 0.38, 0.27) to the zone-boundary point k = (0, 0.5, 0.5). The least direct gap lies at the zone-boundary point k = (0, 0.5, 0.5). Here k is in the reciprocal axes of the conventional cell."]}, "run_times": {"relaxation_and_ground_state": ["The learned potential PET-MAD, first guess at the structure, which DFT may not use (64 atoms): 46 s on 4 vCPUs (AMD EPYC).", "r²SCAN+rVV10 single point, 3 runs (64 atoms): from 9 s (12 k-points) to 13 s (18 k-points, spin-polarised) on 16 vCPUs, summing to 33 s.", "r²SCAN+rVV10 relaxation, 5 runs (64 atoms): from 13 s (18 k-points, 2 steps) to 38 s (12 k-points, 13 steps) on 16 vCPUs, summing to 2.1 min.", "r²SCAN+rVV10 single point with band energies, 3 runs (64 atoms, 18 k-points): from 7 s (bands at 15 k-points) to 73 s (bands at 96 k-points) on 16 vCPUs, summing to 1.7 min.", "r²SCAN+rVV10+SOC single point with band energies, 2 runs (64 atoms, 12 k-points): 26 s (bands at 14 k-points) and 28 s (with a search for the band edges over many further k-points) on 16 vCPUs.", "Together these used 86 vCPU-minutes."]}}